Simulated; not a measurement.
{"material": "ZrO2 with Sm on 18.8% of the cation sites and compensating vacancies on 4.69% of the O sites, stress-free", "series": ["ZrO2 with 6 X on cation sites and 3 anion vacancies, in a cell of 32 formula units, stress-free: the element X changes", "Fluorite oxides with 6 Sm on cation sites and 3 anion vacancies, in a cell of 32 formula units, stress-free: the host changes", "ZrO2 with 2n Sm on cation sites and n anion vacancies, in a cell of 32 formula units, stress-free: the number n changes"], "method": "Plane-wave PAW DFT in our DFT code, with static nuclei, in a neutral periodic cell of 32 formula units, Zr26Sm6O61. Structures were searched with the learned potential PET-MAD, which also proposed the steps, and relaxed on r²SCAN+rVV10's forces at the k-point (¼, ¼, ¼). Values in r²SCAN, PBEsol and LDA are each relaxed again in that functional, on its own lattice, and HSE06's are single points on the r²SCAN+rVV10 structures. Energies, gaps and charges are taken on four k-points that include Γ, after a search for lower electronic states, which also tries spin in the main method, and in the others if the gap is narrow. A gap is between the last filled and the first empty level there, a defect's included. The smooth cutoff is centred at 570 eV, or 510 eV in HSE06. The cell's edges are free and its angles held, but for the monoclinic phase's own. The polar phase's long axis is a, its polar and spacer layers alternate along b, and its polar axis is c. Space groups are those of the pure oxides. Each phase was tested for a plateau by relaxing its atoms further, towards 0.001 eV/Å, and then its cell if they moved, and any fall of over 0.5 meV per formula unit was kept. The cations are in one fixed quasi-random arrangement. The 4f shell of Sm is held in the core. Coordinations are Hoppe's effective ones, with their weighted bond lengths. PET-MAD tried each compensating vacancy or guest anion on each site in turn, separately in each stress-free phase. With several such vacancies that reaches only a few of their arrangements, so a phase's lowest one may lie several to tens of meV per formula unit under the one that is given. The search for the tetragonal phase leans against forms in which Hf and Zr lose their eighth bond, and of two searches for a sevenfold phase, one that keeps it whole is preferred to one that half collapses. Two cells' levels are lined up by the mean electrostatic potential at their O atoms. There is no vibrational, surface or interface energy.", "known_errors": ["The checks against measurements give mean differences, for r²SCAN+rVV10 unless another method is named. Our marks were set beforehand. A value's is in brackets, and changes between compositions or stresses have to be within 50% of their size, with 80% going the right way.", "The polar phase's lattice constants, against measured ones of HfO2 with Ce, Y or Zr and of ZrO2: 0.6% off on 16 values (mark 1%). This met our marks.", "The HSE06 gap, against a film of Hf0.5Zr0.5O2: 6% too high on 1 value (mark 10%). This met our marks.", "The tetragonal phase's energy over the monoclinic's at 0 K, against the heats of that change in hot HfO2 and ZrO2: 28% too high on 2 values (mark 30%); the change is 98% off. This missed our marks.", "Whether the dopants with which one lab found a high remanent polarisation (Y, La, Sr, Ba, Nd, Sm and Er) favour polar over monoclinic HfO2, at 6.25%, more than those with a low one (Al, Ga, In, Mg, Co and Ni): 42 of 42 pairs go the right way. This met our marks. The order within either group wasn't tested.", "Which way HfO2's phases move with more Y, Sr, Ba, Mg or Ce, against experiment: 5 of 6 go the right way. This met our marks. The wrong one is Mg's.", "Other dopants weren't checked, nor the effects of vacancies or strain.", "VASP's r²SCAN+rVV10 differs by 6% on 23 energies (of 36 meV per formula unit on average).", "In undoped crystals, on 33 energies (of 47 meV per formula unit on average), the differences from the RPA are 6% for r²SCAN+rVV10, 33% for r²SCAN, 13% for PBEsol, 35% for LDA and 50% for HSE06.", "A doped cell's stress-free phases are searched twice, the second time harder. So a lower form may remain.", "Another quasi-random arrangement of the dopants changed 84 energies between phases by 24% on average, and 28 meV per formula unit at most."], "doubts": ["Some of these results are doubtful; see the notes after them."], "energy_over_the_polar_phase_meV_per_formula_unit": {"monoclinic (P2₁/c)": {"r²SCAN+rVV10": 13.5, "r²SCAN": -1.8, "PBEsol": -4.7, "HSE06": -14.6, "methods_agree_on_the_sign": "no among these, but the polar phase isn't kept in LDA"}, "antipolar orthorhombic (Pbca)": {"r²SCAN+rVV10": -1.2, "r²SCAN": 1.4, "PBEsol": 0.1, "HSE06": 4.0, "methods_agree_on_the_sign": "too close to tell among these, but the polar phase isn't kept in LDA"}, "tetragonal (P4₂/nmc)": {"r²SCAN+rVV10": -56.9, "r²SCAN": -49.9, "PBEsol": -56.1, "HSE06": -48.1, "methods_agree_on_the_sign": "yes among these, but the polar phase isn't kept in LDA"}}, "lowest_of_these": {"r²SCAN+rVV10": "tetragonal", "r²SCAN": "tetragonal", "PBEsol": "tetragonal", "HSE06": "tetragonal"}, "r²SCAN+rVV10_over_the_polar_phase_in_two_other_quasi_random_arrangements_searched_once_meV_per_formula_unit": ["no polar phase was found", {"monoclinic": 8.4, "antipolar": -14.2, "tetragonal": -100.8}], "changes": {"from": "ZrO2, stress-free", "the monoclinic (P2₁/c) phase's energy over the polar phase's, in meV per formula unit": {"r²SCAN+rVV10": 47.7, "r²SCAN": 48.6, "PBEsol": 48.0, "HSE06": 48.1, "methods_agree_on_the_sign": "yes among these, but the polar phase isn't kept in LDA"}, "the antipolar orthorhombic (Pbca) phase's energy over the polar phase's, in meV per formula unit": {"r²SCAN+rVV10": 12.6, "r²SCAN": 11.4, "PBEsol": 11.3, "HSE06": 11.4, "methods_agree_on_the_sign": "yes among these, but the polar phase isn't kept in LDA"}, "the tetragonal (P4₂/nmc) phase's energy over the polar phase's, in meV per formula unit": {"r²SCAN+rVV10": -83.7, "r²SCAN": -80.3, "PBEsol": -82.1, "HSE06": -79.8, "methods_agree_on_the_sign": "yes among these, but the polar phase isn't kept in LDA"}, "the polar phase's gap, in eV": {"r²SCAN+rVV10": -0.39, "r²SCAN": -0.36, "PBEsol": -0.32, "HSE06": -0.44, "methods_agree_on_the_sign": "yes among these, but the polar phase isn't kept in LDA"}, "the polar phase's last filled and first empty levels, in eV": {"HSE06": [0.02, -0.42]}}, "phases": {"polar orthorhombic (Pca2₁)": {"search": "PET-MAD relaxed 523 starts, of which 45 kept this phase, and r²SCAN+rVV10 refined 3.", "r²SCAN+rVV10": {"a_b_c_A": [5.27, 5.16, 5.185], "volume_per_cation_site_A3": 35.24, "by_element": {"Sm": {"coordination": 7.0, "bond_A": 2.36, "bader_charge_e": 2.2}, "Zr": {"coordination": 6.4, "bond_A": 2.139, "bader_charge_e": 2.68}, "O": {"coordination": 3.3, "bond_A": 2.163, "bader_charge_e": -1.36}}, "mean_anion_shifts_from_fluorite_A": {"tetragonal_along_a": 0.256, "polar_along_c": 0.167, "antipolar_along_c": 0.159}, "rms_shift_from_the_pure_phase_A": 0.31}, "r²SCAN": {"a_b_c_A": [5.289, 5.17, 5.198]}, "PBEsol": {"a_b_c_A": [5.254, 5.144, 5.171]}, "gap_eV": {"r²SCAN+rVV10": 4.01, "r²SCAN": 4.04, "PBEsol": 3.55, "HSE06": 5.08}, "lowest_sites_found": [{"what": "anion vacancy", "bonded_sites": ["Sm", "Zr", "Zr"], "nearest_dopant_A": 2.2, "nearest_vacancy_A": 4.7}, {"what": "anion vacancy", "bonded_sites": ["Zr", "Zr", "Zr"], "nearest_dopant_A": 3.5, "nearest_vacancy_A": 3.0}, {"what": "anion vacancy", "bonded_sites": ["Sm", "Zr", "Zr"], "nearest_dopant_A": 2.1, "nearest_vacancy_A": 3.0}]}, "monoclinic (P2₁/c)": {"search": "PET-MAD relaxed 307 starts, of which 193 kept this phase, and r²SCAN+rVV10 refined 18.", "r²SCAN+rVV10": {"a_b_c_A": [5.362, 5.229, 5.251], "angles_deg": [90.0, 90.0, 98.1], "volume_per_cation_site_A3": 36.43, "by_element": {"Sm": {"coordination": 6.6, "bond_A": 2.338, "bader_charge_e": 2.19}, "Zr": {"coordination": 6.4, "bond_A": 2.134, "bader_charge_e": 2.67}, "O": {"coordination": 3.3, "bond_A": 2.157, "bader_charge_e": -1.35}}}, "r²SCAN": {"a_b_c_A": [5.384, 5.245, 5.263], "angles_deg": [90.0, 90.0, 98.3]}, "PBEsol": {"a_b_c_A": [5.351, 5.22, 5.243], "angles_deg": [90.0, 90.0, 98.5]}, "LDA": {"a_b_c_A": [5.301, 5.18, 5.202], "angles_deg": [90.0, 90.0, 98.4]}, "gap_eV": {"r²SCAN+rVV10": 4.1, "r²SCAN": 4.14, "PBEsol": 3.64, "LDA": 3.61, "HSE06": 5.21}, "last_filled_and_first_empty_levels'_shifts_from_the_polar_phase_eV": {"HSE06": [-0.09, 0.04]}, "lowest_sites_found": [{"what": "anion vacancy", "bonded_sites": ["Sm", "Sm", "Zr"], "nearest_dopant_A": 2.1, "nearest_vacancy_A": 5.6}, {"what": "anion vacancy", "bonded_sites": ["Zr", "Zr", "Zr"], "nearest_dopant_A": 3.8, "nearest_vacancy_A": 5.2}, {"what": "anion vacancy", "bonded_sites": ["Zr", "Zr", "Zr"], "nearest_dopant_A": 3.6, "nearest_vacancy_A": 5.2}]}, "antipolar orthorhombic (Pbca)": {"search": "PET-MAD relaxed 395 starts, of which 202 kept this phase, and r²SCAN+rVV10 refined 11.", "r²SCAN+rVV10": {"a_b_c_A": [5.29, 5.133, 5.166], "volume_per_cation_site_A3": 35.06, "by_element": {"Sm": {"coordination": 6.9, "bond_A": 2.362, "bader_charge_e": 2.2}, "Zr": {"coordination": 6.5, "bond_A": 2.139, "bader_charge_e": 2.67}, "O": {"coordination": 3.3, "bond_A": 2.163, "bader_charge_e": -1.36}}}, "r²SCAN": {"a_b_c_A": [5.302, 5.147, 5.181]}, "PBEsol": {"a_b_c_A": [5.271, 5.123, 5.154]}, "LDA": {"a_b_c_A": [5.219, 5.091, 5.114]}, "gap_eV": {"r²SCAN+rVV10": 3.98, "r²SCAN": 4.01, "PBEsol": 3.53, "LDA": 3.48, "HSE06": 5.08}, "last_filled_and_first_empty_levels'_shifts_from_the_polar_phase_eV": {"HSE06": [-0.11, -0.11]}, "lowest_sites_found": [{"what": "anion vacancy", "bonded_sites": ["Sm", "Sm", "Zr"], "nearest_dopant_A": 2.1, "nearest_vacancy_A": 5.3}, {"what": "anion vacancy", "bonded_sites": ["Zr", "Zr", "Zr"], "nearest_dopant_A": 3.7, "nearest_vacancy_A": 2.9}, {"what": "anion vacancy", "bonded_sites": ["Sm", "Zr", "Zr", "Zr"], "nearest_dopant_A": 2.2, "nearest_vacancy_A": 2.9}]}, "tetragonal (P4₂/nmc)": {"search": "PET-MAD relaxed 211 starts, of which 211 kept this phase, and r²SCAN+rVV10 refined 18.", "r²SCAN+rVV10": {"a_b_c_A": [5.175, 5.167, 5.179], "volume_per_cation_site_A3": 34.62, "by_element": {"Sm": {"coordination": 7.8, "bond_A": 2.372, "bader_charge_e": 2.21}, "Zr": {"coordination": 6.6, "bond_A": 2.155, "bader_charge_e": 2.69}, "O": {"coordination": 3.5, "bond_A": 2.183, "bader_charge_e": -1.36}}, "rms_shift_from_the_pure_phase_A": 0.25, "share_of_Hf_and_Zr_with_eight_bonds_of_those_that_vacancies_allow": 0.68}, "r²SCAN": {"a_b_c_A": [5.192, 5.185, 5.197]}, "PBEsol": {"a_b_c_A": [5.157, 5.149, 5.16]}, "LDA": {"a_b_c_A": [5.111, 5.106, 5.115]}, "gap_eV": {"r²SCAN+rVV10": 4.24, "r²SCAN": 4.23, "PBEsol": 3.75, "LDA": 3.73, "HSE06": 5.38}, "last_filled_and_first_empty_levels'_shifts_from_the_polar_phase_eV": {"HSE06": [0.02, 0.32]}, "note": "It's nearer to the cubic phase than to the tetragonal one, and that shift is from the cubic one.", "lowest_sites_found": [{"what": "anion vacancy", "bonded_sites": ["Zr", "Zr", "Zr", "Zr"], "nearest_dopant_A": 4.3, "nearest_vacancy_A": 5.8}, {"what": "anion vacancy", "bonded_sites": ["Zr", "Zr", "Zr", "Zr"], "nearest_dopant_A": 4.3, "nearest_vacancy_A": 5.8}, {"what": "anion vacancy", "bonded_sites": ["Zr", "Zr", "Zr", "Zr"], "nearest_dopant_A": 4.3, "nearest_vacancy_A": 5.8}]}, "non-polar orthorhombic (Pbcn)": {"search": "PET-MAD relaxed 507 starts, of which 0 kept this phase, and r²SCAN+rVV10 refined 2.", "not_found": "In r²SCAN+rVV10 it relaxed to a structure nearer to the cubic phase. It ended 0.41 Å rms from the pure cubic phase, with 8 atoms over 0.7 Å from its sites, and 21% of the way to the polar phase. That end lies at -58.7 meV per formula unit from the polar phase."}}, "r²SCAN+rVV10_structure_of_the_polar_phase": {"cell_A": [[10.539, 0.0, 0.0], [0.0, 10.319, 0.0], [0.0, 0.0, 10.369]], "fractional_positions": {"Sm": "0.0043 0.0082 0.0076; 0.2411 0.5075 0.2458; 0.4934 0.2477 0.2482; 0.4971 0.4980 0.5110; 0.4983 0.7471 0.7629; 0.7370 0.5105 0.2524", "Zr": "0.0169 0.0057 0.4968; 0.0031 0.2395 0.2510; 0.9909 0.2427 0.7434; 0.0116 0.5161 0.9898; 0.9949 0.5153 0.5087; 0.9869 0.7441 0.2518; 0.9857 0.7531 0.7521; 0.2431 0.0075 0.2522; 0.2328 0.0040 0.7540; 0.2692 0.2421 0.9885; 0.2705 0.2291 0.5116; 0.2352 0.5128 0.7423; 0.2615 0.7450 0.0016; 0.2647 0.7490 0.5074; 0.5131 0.0047 0.0047; 0.5184 0.0063 0.4960; 0.4902 0.2390 0.7454; 0.4922 0.5047 0.0057; 0.4866 0.7452 0.2562; 0.7356 0.0017 0.2523; 0.7375 0.0063 0.7439; 0.7511 0.2359 0.9900; 0.7679 0.2394 0.4891; 0.7504 0.5105 0.7413; 0.7602 0.7354 0.9972; 0.7589 0.7456 0.4990", "O": "0.1494 0.1528 0.1344; 0.1204 0.1583 0.3866; 0.1382 0.1371 0.6324; 0.1137 0.1523 0.8732; 0.0522 0.4011 0.1534; 0.0982 0.3886 0.6278; 0.1607 0.3988 0.9013; 0.1228 0.6551 0.1171; 0.1030 0.6257 0.3807; 0.1284 0.6405 0.6244; 0.1138 0.6408 0.8684; 0.0692 0.9175 0.2020; 0.1831 0.9144 0.4315; 0.0674 0.9086 0.6695; 0.1752 0.8994 0.9157; 0.3825 0.1050 0.1167; 0.3700 0.1087 0.3788; 0.3896 0.1119 0.6212; 0.3652 0.1082 0.8695; 0.3561 0.3698 0.1195; 0.3467 0.3651 0.3904; 0.3465 0.3555 0.6524; 0.4294 0.3473 0.8977; 0.3876 0.6204 0.1280; 0.3589 0.6303 0.3807; 0.3692 0.6159 0.6360; 0.3550 0.6022 0.8865; 0.3133 0.8448 0.1799; 0.4297 0.8519 0.4259; 0.3192 0.8558 0.6710; 0.4220 0.8467 0.9443; 0.6452 0.1229 0.1191; 0.6260 0.1261 0.3770; 0.6470 0.1503 0.6234; 0.6138 0.1420 0.8770; 0.6400 0.3801 0.0832; 0.6463 0.3692 0.3978; 0.6006 0.3927 0.6999; 0.6231 0.6508 0.1239; 0.6131 0.6437 0.3774; 0.6478 0.6356 0.6274; 0.6257 0.5959 0.8848; 0.5681 0.9078 0.1767; 0.6787 0.8979 0.4122; 0.5786 0.9202 0.6613; 0.6666 0.8893 0.9057; 0.8782 0.1649 0.1224; 0.8736 0.1106 0.3690; 0.8933 0.1184 0.6190; 0.8591 0.1194 0.8628; 0.9193 0.3654 0.3843; 0.8484 0.3680 0.6325; 0.8828 0.3681 0.9007; 0.8849 0.6147 0.1192; 0.8631 0.6236 0.3830; 0.8877 0.6199 0.6294; 0.8665 0.6130 0.8720; 0.8289 0.8570 0.1560; 0.9288 0.8505 0.4200; 0.8220 0.8527 0.6627; 0.9142 0.8418 0.9093"}}, "notes_on_the_results": {"doubts": ["The cell that is listed as the polar phase is strongly distorted, and lies 42% of the way to the tetragonal phase. The other energies count from it.", "In LDA, the polar phase relaxed to a structure nearer to the tetragonal phase. It ended 0.25 Å rms from the pure tetragonal phase, with 2 atoms over 0.7 Å from its sites, and 17% of the way to the antipolar phase.", "Of two searches for the stress-free antipolar phase, before any neutral vacancy was added, the less distorted cell was kept, which lay 17% of the way to another phase or variant. The other, at 40%, was 9 meV per formula unit lower in r²SCAN+rVV10.", "The cell that is listed as tetragonal is so only on average. It has distorted with the cell's own period, and only 68% of the Hf and Zr that could have eight bonds keep them. An undistorted tetragonal phase would lie higher."]}, "run_times": ["one phase's search with PET-MAD, and its r²SCAN+rVV10 relaxations in our DFT code, 20 runs (93 atoms): 868 to 7,184 s each on 8 vCPUs (AMD EPYC, Intel Xeon).", "tighter r²SCAN+rVV10 relaxations of the phases in our DFT code, 11 runs (93 atoms): 53 to 200 s each on 8 vCPUs (AMD EPYC, Intel Xeon).", "r²SCAN+rVV10 single points in our DFT code, with a search for lower electronic states and Bader charges (93 atoms): 831 s on 16 vCPUs (Intel Xeon 6975P-C).", "the phases, bands and saddle relaxed again in r²SCAN, in our DFT code, with steps from PET-MAD (93 atoms): 542 s on 8 vCPUs (Intel Xeon).", "tighter r²SCAN relaxations of the phases in our DFT code (93 atoms): 668 s on 8 vCPUs (Intel Xeon).", "r²SCAN single points in our DFT code, with a search for lower electronic states (93 atoms): 451 s on 16 vCPUs (Intel Xeon).", "the phases, bands and saddle relaxed again in PBEsol, in our DFT code, with steps from PET-MAD (93 atoms): 364 s on 8 vCPUs (Intel Xeon).", "tighter PBEsol relaxations of the phases in our DFT code (93 atoms): 234 s on 8 vCPUs (Intel Xeon).", "PBEsol single points in our DFT code, with a search for lower electronic states (93 atoms): 139 s on 16 vCPUs (Intel Xeon 6975P-C).", "the phases, bands and saddle relaxed again in LDA, in our DFT code, with steps from PET-MAD (93 atoms): 516 s on 8 vCPUs (Intel Xeon).", "tighter LDA relaxations of the phases in our DFT code (93 atoms): 151 s on 8 vCPUs (Intel Xeon).", "LDA single points in our DFT code, with a search for lower electronic states (93 atoms): 135 s on 16 vCPUs (Intel Xeon Platinum 8375C).", "HSE06 single points in our DFT code, with a search for lower electronic states (93 atoms): 2,306 s on 16 vCPUs (AMD EPYC).", "r²SCAN+rVV10 single points in our DFT code, with a search for lower electronic states (93 atoms): 170 s on 16 vCPUs (Intel Xeon 6975P-C)."]}